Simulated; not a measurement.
{"formula": "SrPd2Bi2", "space_group": "P4/nmm", "property": "Raman spectrum", "method": {"name": "harmonic modes at Γ, from force constants by displacements in r²SCAN+rVV10", "program": "The DFT code, with our own scripts for the modes and their symmetries", "known_error": "In our tests on 8 metals, half of 23 measured Raman lines were met within 2.1%, but three were 13 to 15% off; none of those crystals had an imaginary mode at Γ."}, "notes": ["Only a few kinds of bond are examined in naming a mode's motion, so it may also stretch others.", "The lines' areas aren't calculated.", "A negative frequency is an imaginary one.", "The k-points can move a metal's low modes far: in our tests a denser mesh raised one by half in one metal, and made a large imaginary one real in another.", "The vibrations are calculated without spin–orbit coupling, which can shift them with such heavy atoms.", "The remaining notes are on the crystal's structure and ground state.", "A real form can lie above another if it is made at high pressure or temperature. DFT can also misrank two forms, as r²SCAN puts rutile above anatase, and hcp Co above bcc."], "caution": "Some of these results are doubtful; see the notes after them.", "values": {"lines_allowed_by_symmetry": 10, "strongest_line_cm-1": null, "strongest_line_percent_of_area": null, "strongest_line_efficiency_1e-9_per_cm_per_sr": null, "total_efficiency_1e-9_per_cm_per_sr": null, "lines": [{"frequency_cm-1": -38, "symmetry": "Eg", "kinetic_energy_and_motion": "Pd 50%, Bi 48%"}, {"frequency_cm-1": 49, "symmetry": "Eg", "kinetic_energy_and_motion": "Pd 57%, Bi 43%"}, {"frequency_cm-1": 74, "symmetry": "B1g", "kinetic_energy_and_motion": "Bi 99%"}, {"frequency_cm-1": 80, "symmetry": "Eg", "kinetic_energy_and_motion": "Sr 93%"}, {"frequency_cm-1": 85, "symmetry": "A1g", "kinetic_energy_and_motion": "Bi 43%, Sr 42%, Pd 15%"}, {"frequency_cm-1": 93, "symmetry": "A1g", "kinetic_energy_and_motion": "Sr 58%, Bi 26%, Pd 16%"}, {"frequency_cm-1": 97, "symmetry": "B1g", "kinetic_energy_and_motion": "Pd 99%"}, {"frequency_cm-1": 137, "symmetry": "Eg", "kinetic_energy_and_motion": "Bi 50%, Pd 46%; stretches Pd–Bi"}, {"frequency_cm-1": 142, "symmetry": "Eg", "kinetic_energy_and_motion": "Bi 58%, Pd 41%; stretches Pd–Bi"}, {"frequency_cm-1": 162, "symmetry": "A1g", "kinetic_energy_and_motion": "Pd 68%, Bi 31%; stretches Pd–Bi"}], "optical_modes_by_where_symmetry_allows_them": {"Raman": "3A1g + 2B1g + 5Eg", "infrared": "4A2u + 4Eu"}}, "structure": {"origin_choice": 2, "cell": {"a": 4.817, "c": 10.844}, "sites": [["Sr", "2c", 0.25, 0.25, 0.2371], ["Pd", "2a", 0.75, 0.25, 0], ["Pd", "2c", 0.25, 0.25, 0.6288], ["Bi", "2b", 0.75, 0.25, 0.5], ["Bi", "2c", 0.25, 0.25, 0.8762]], "relaxed_in": "r²SCAN+rVV10", "starting_structure": "a calculated one from the Materials Project"}, "ground_state": {"method": "r²SCAN+rVV10", "program": "dft", "energy_above_hull_meV_per_atom": 6, "magnetic_order": "none"}, "notes_on_the_results": {"notes": ["In r²SCAN+rVV10 the crystal has no gap, so any laser would be in resonance.", "An imaginary frequency means that in r²SCAN+rVV10 the crystal would distort along that vibration. Moving the atoms along the vibration at 38i cm⁻¹ would lower the space group to C2/m or P2_1/m, or further, depending on how its components are combined.", "Its harmonic spectrum, by frozen waves, has a mode of 37i cm⁻¹ at Γ, so the crystal may distort at 0 K, and all of this is for the undistorted structure.", "The remaining notes are on the crystal's structure and ground state.", "The crystal lies 6 meV per atom above another structure of this formula, one from the Materials Project in space group P2_1/m."]}, "run_times": {"this_property": ["r²SCAN+rVV10 finite-difference Γ-point phonons with their ground state (10 atoms, 384 k-points): 6.4 min on 16 vCPUs (Intel Xeon)."]}}